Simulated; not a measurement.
{"formula": "La3CoWO6S3", "space_group": "P6_3/m", "property": "point defect", "of": {"defect": "La vacancy"}, "method": {"name": "HSE06 supercell at one k-point, with the atoms held where r²SCAN left them after a search in PBEsol, and corrected for its size", "program": "VASP 6.6.1, with our DFT code for the band gap and the permittivities, and pydefect 0.10.1 for the correction", "known_error": "This sort of defect wasn't checked systematically, but donors' levels deeper than 0.1 eV were 0.3 eV from measured ones on average, and anion vacancies' 0.5 eV; it binds localised holes less deeply than our study in r²SCAN, by up to 2 eV in the widest gaps."}, "notes": ["Charges from +1 to −3 were calculated, in a supercell of 84 atoms whose images lie 10.9 Å apart. There, at one mean-value k-point, away from Γ, VASP relaxed 42 defect structures with PBEsol, and then, with r²SCAN, the best at each charge that the defect held. A relaxation stops, often at its first step in the second functional, once it is predicted to gain under 4 meV more in the first or 8 meV in the second, and that gain is counted. One that runs out of steps may have up to 50 meV left. The size correction (after Kumagai and Oba) uses a static permittivity of 22 to 25 by axis.", "At a charge of −1 or above, the vacancy's holes can bond the anions around it in many ways. So further starting structures brought those anions together, or moved one towards the empty site. The most promising new structures, if any, were also relaxed in r²SCAN, and count where it finds them clearly lower. A still lower one isn't ruled out.", "Only the nearest neighbours are listed, so longer bonds may be left out. The host's Co may turn high-spin beside a defect, which wasn't sought, so lower states may have been missed.", "HSE06 may make the gap of a non-magnetic compound of Co far too wide, as it does pyrite's by over 1 eV, so levels may lie nearer one edge or both than is given.", "The remaining notes are on the crystal's structure and ground state.", "The gap in r²SCAN is typically 20 to 30% too narrow, by our tests."], "caution": "Some of these results are doubtful; see the notes after them.", "values": {"host_band_gap_eV": 1.98}, "structure": {"cell": {"a": 9.385, "c": 5.539}, "sites": [["La", "6h", 0.4055, 0.09, 0.25], ["Co", "2b", 0, 0, 0], ["W", "2c", "1/3", "2/3", 0.25], ["O", "12i", 0.1626, 0.5265, 0.0259], ["S", "6h", 0.0441, 0.8318, 0.25]], "relaxed_in": "r²SCAN", "starting_structure": "a calculated one from the Alexandria database"}, "ground_state": {"method": "r²SCAN", "program": "our DFT code", "energy_above_hull_meV_per_atom": 0, "magnetic_order": "none"}, "notes_on_the_results": {"notes": ["VASP then ran HSE06 on five of the defect's structures and on the perfect cell, with the atoms held. Those are the states that were stable in r²SCAN or might become so, and the hybrid hasn't tested any other charge. The valence-band top is the perfect cell's highest level, moved by r²SCAN's step from its k-point to the true top, and the gap of 2.0 eV is HSE06's by our DFT code. These values leave out spin–orbit coupling, which hardly changes the ground state's gap.", "As the Fermi level rises through the gap, the defect's charge seems to go from +1 to −1, then −3. (+1/−1) isn't settled: at a charge of 0, its hole might trap itself in so polar a crystal, and no distortion that would trap it was calculated. Whatever that state's energy, the charges +1 and −1 cross 0.30 eV above the valence-band top and 1.68 eV below the conduction-band bottom, so the acceptor level is at least that deep. The charge of +1 may not be stable at all, since the state at a charge of 0 may lie lower. (−1/−3) isn't settled: at a charge of −2, the study in r²SCAN, with self-interaction taken out, traps its hole, and the hybrid binds it less than that study does, and by under 0.6 eV if at all, on a structure from that study. Whatever that state's energy, the charges −1 and −3 cross 0.77 eV above the valence-band top and 1.21 eV below the conduction-band bottom. The charge of −1 may not be stable at all, since the state at a charge of −2 may lie lower.", "Counting from the valence-band top, the study from r²SCAN's energies, in the same gap, has (+1/−2) unsettled at 0.36 eV; (−2/−3) at 0.91 eV. That study's energy at a charge of −2 isn't plain r²SCAN's, whose self-interaction tends to spread a carrier. The trapped hole's energy is taken from its orbital, as calculated in the same structure without that carrier.", "At a charge of −3, its 6 nearest O (at first 2.45 to 2.70 Å away) move about 0.15 Å outwards, and its nearest S (at first 2.97 Å away) moves by under 0.05 Å on average. At a charge of −1, its 6 nearest O (at first 2.45 to 2.70 Å away) move about 0.15 Å outwards, and its nearest S (at first 2.97 Å away) moves about 0.5 Å inwards, and two S have formed a bond of 2.05 Å. At a charge of +1, one S atom nearby moves 1.9 Å towards the site, and then has 2 S at 2.12 Å and 1 Co at 2.34 Å.", "With self-interaction taken out, the study in r²SCAN traps a hole 0.91 eV from the valence-band top, at a charge of −2. Methods can differ by half an eV or more on such a carrier, even on one structure.", "These further numbers aren't settled. A state at a charge of −2 isn't counted, since a carrier is bound less than in r²SCAN with its self-interaction taken out. If it is counted, then by HSE06's own states, at +1, −1, −2 and −3, the metastable (−2/−3) lies 0.54 eV above the valence-band top. The energy of so spread a hole depends on the cell. At its one k-point, the perfect crystal's highest filled level lies 0.01 eV below the valence-band top, and the hole gains up to 0.10 eV by exchange with itself."]}, "run_times": {"this_property": ["Our DFT code, HSE06 single point with band energies (28 atoms, 45 k-points, bands at 3 k-points): 6.4 min on 16 vCPUs (AMD EPYC).", "Our DFT code, r²SCAN single point with band energies (28 atoms, 54 k-points, bands at 4 k-points): 25 s on 4 vCPUs (AMD EPYC).", "Our DFT code, r²SCAN DFPT Γ-point phonons, permittivity and Born charges with their ground state (28 atoms, 96 k-points, further k-points of its own for the field's response): 2.5 min on 16 vCPUs (AMD EPYC).", "pydefect, finite-size charge corrections, 60 runs: 2 to 6 s each on 4 vCPUs, summing to 2.7 min.", "Its runs, timed or not, include those on the perfect crystal, and the semilocal search for the defect's structures."]}}